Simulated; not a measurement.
{"material": "ZrNi₂Si₂ on Si(001)", "family": "metallic compounds on silicon and germanium", "design": {"semiconductor": "Si", "face": "(001)", "contact": "ZrNi2Si2"}, "name": "ZrNi₂Si₂ on Si(001)", "semiconductor": "Si", "semiconductor_face": "(001)", "contact": "ZrNi2Si2", "contact_structure": "relaxed from COD 1530965", "contact_space_group": "I4/mmm", "spin": "none, so any magnetic order is left out", "terminating_element": null, "segregated_element": null, "method": "Periodic cells of alternating semiconductor and contact, each with two interfaces and its own orientation of the contact, which takes the strain. The learned potential PET-MAD chose each cell's endings and arrangement. Our DFT code then relaxed all but the semiconductor's middle in r²SCAN (PAW, 480 eV). A barrier joins r²SCAN's Fermi level to the bulk's HSE06 band edges through the electrostatic potential in that middle, with spin–orbit coupling in the valence edge. It and the interface energy are means of the cell's two interfaces. The interface energy is against the bulk semiconductor and the strained contact, whose strain energy is the learned potential's, at the chemical potentials given, and against the pure element for any added atoms. A relaxation has settled once its forces are under 0.12 eV/Å and the next step promises under 0.03 eV, or once they are under 0.35 eV/Å and two steps have gained under 0.03 eV.", "check_against_measurements": {"summary": "This method failed its comparison with measurements on such contacts. Against published barriers of 12 compound contacts on Si and Ge, half of them sputtered nitrides and most with one reading, it was 0.30 eV off (root mean square). The difference between two contacts was 0.36 eV off, which is worse than the 0.26 eV of predicting none, and had the right sign in only 7 of 18 pairs that differ by 0.2 eV or more. Three of the nitrides, including the worst miss, had an amorphous layer at the interface, which the calculation lacks, but it fails without them too. SiGe and interface energies are unchecked. So these values are this method's, and aren't known to be a real contact's.", "properties": {}}, "notes": ["every interface is clean and at 0 K; the search lets the outer 3 to 4 Å of each crystal mix, which for a reactive metal can take up most or all of the contact, as that may be only 11 Å thick", "the search is short and can miss the lowest arrangement, and the barriers have no image lowering or band bending", "the k-mesh is shifted to leave out the zone's centre, so states at a band's very edge aren't sampled; a negative barrier means that the Fermi level lies in the band, and its size is rough", "VASP supplied the band edges' small steps from the k-mesh to the true extrema, and the spin–orbit shift"], "electron_barrier_eV": 0.4, "hole_barrier_eV": 0.72, "hse06_band_gap_eV": 1.12, "interface_energy_J_per_m2": 1.13, "values_are": "means over the cells", "cells_without_a_result": 0, "barrier_standard_error_eV": 0.1, "barrier_standard_error_is": "from the 0.14 eV by which such a contact's cells usually scatter", "chemical_potentials_against_the_elements_eV": {"Si": 0.0, "Zr": -2.12, "Ni": -1.06}, "cells": [{"contact_face": "(001)", "contact_strains_percent": [2.6, 2.6], "area_angstrom2": 59.2, "formula": "Ni24Si92Zr16", "electron_barrier_eV": 0.34, "hole_barrier_eV": 0.78, "interface_energy_J_per_m2": 1.14, "k_mesh": [4, 4, 1], "largest_force_eV_per_angstrom": 0.037, "relaxation_settled": true, "thickest_mixed_layer_angstrom": 0.0, "contact_atoms": 68, "contact_atoms_over_3.6_angstrom_from_the_semiconductors": 52, "structure_from_the_learned_potential": {"lattice_angstrom": [[7.693, 0.0, 0.0], [0.0, 7.693, 0.0], [2.357, 1.444, 38.16]], "species": ["Ni", "Ni", "Ni", "Ni", "Ni", "Ni", "Ni", "Ni", "Si", "Si", "Si", "Si", "Zr", "Zr", "Zr", "Zr", "Si", "Si", "Si", "Si", "Si", "Si", "Si", "Si", "Si", "Si", "Si", "Si", "Si", "Si", "Si", "Si", "Si", "Si", "Si", "Si", "Si", "Si", "Si", "Si", "Si", "Si", "Si", "Si", "Si", "Si", "Si", "Si", "Si", "Si", "Si", "Si", "Si", "Si", "Si", "Si", "Si", "Si", "Si", "Si", "Si", "Si", "Si", "Si", "Si", "Si", "Si", "Si", "Si", "Si", "Si", "Si", "Si", "Si", "Si", "Si", "Si", "Si", "Si", "Si", "Si", "Si", "Si", "Si", "Zr", "Zr", "Zr", "Zr", "Si", "Si", "Si", "Si", "Ni", "Ni", "Ni", "Ni", "Ni", "Ni", "Ni", "Ni", "Si", "Si", "Si", "Si", "Zr", "Zr", "Zr", "Zr", "Si", "Si", "Si", "Si", "Ni", "Ni", "Ni", "Ni", "Ni", "Ni", "Ni", "Ni", "Si", "Si", "Si", "Si", "Zr", "Zr", "Zr", "Zr", "Si", "Si", "Si", "Si"], "cartesian_positions_angstrom": [[7.69, 0.477, -13.704], [7.69, 4.324, -13.704], [3.844, 0.477, -13.704], [3.844, 4.324, -13.704], [5.769, 6.236, -13.694], [5.77, 2.389, -13.694], [1.923, 2.389, -13.694], [1.923, 6.236, -13.694], [7.693, 2.405, -12.519], [7.693, 6.251, -12.519], [3.846, 6.251, -12.519], [3.846, 2.405, -12.519], [1.922, 4.363, -11.496], [1.922, 0.516, -11.496], [5.768, 4.363, -11.496], [5.768, 0.516, -11.496], [0.006, 2.366, -10.196], [3.853, 6.213, -10.195], [0.006, 6.213, -10.195], [3.853, 2.366, -10.195], [5.778, 1.941, -8.872], [1.931, 1.941, -8.872], [5.778, 5.788, -8.872], [1.931, 5.788, -8.872], [1.924, 7.701, -7.477], [5.77, 3.854, -7.477], [5.77, 7.701, -7.477], [1.924, 3.854, -7.477], [3.847, 3.848, -6.122], [3.847, 0.002, -6.122], [0.001, 3.848, -6.122], [0.001, 0.001, -6.122], [3.846, 5.77, -4.76], [3.846, 1.923, -4.76], [0.0, 5.77, -4.76], [0.0, 1.923, -4.76], [5.77, 1.923, -3.4], [5.77, 5.77, -3.4], [1.923, 1.923, -3.4], [1.923, 5.77, -3.4], [5.77, 3.846, -2.04], [5.77, 7.693, -2.04], [1.923, 3.846, -2.04], [1.923, 7.693, -2.04], [0.0, 0.0, -0.68], [0.0, 3.846, -0.68], [3.846, 0.0, -0.68], [3.846, 3.846, -0.68], [0.0, 1.923, 0.68], [0.0, 5.77, 0.68], [3.846, 1.923, 0.68], [3.846, 5.77, 0.68], [1.923, 5.77, 2.04], [1.923, 1.923, 2.04], [5.77, 5.77, 2.04], [5.77, 1.923, 2.04], [1.923, 7.693, 3.4], [1.923, 3.846, 3.4], [5.77, 7.693, 3.4], [5.77, 3.846, 3.4], [3.846, 3.846, 4.76], [3.846, 0.0, 4.76], [0.0, 3.846, 4.76], [0.0, 0.0, 4.76], [3.839, 5.769, 6.123], [3.839, 1.923, 6.123], [7.688, 5.769, 6.122], [7.688, 1.923, 6.122], [1.917, 5.765, 7.485], [1.917, 1.919, 7.486], [5.765, 5.765, 7.483], [5.764, 1.919, 7.484], [1.923, 7.687, 8.838], [5.769, 7.687, 8.837], [1.923, 3.841, 8.838], [5.769, 3.841, 8.837], [0.008, 7.686, 10.232], [3.854, 3.84, 10.232], [3.854, 7.686, 10.232], [0.008, 3.84, 10.232], [0.411, 1.917, 11.56], [4.257, 1.917, 11.56], [4.257, 5.763, 11.56], [0.411, 5.763, 11.56], [6.247, 3.838, 12.857], [2.4, 3.838, 12.857], [2.4, 7.685, 12.857], [6.247, 7.685, 12.857], [4.288, 5.76, 13.884], [0.442, 5.76, 13.884], [4.288, 1.913, 13.884], [0.442, 1.913, 13.884], [2.362, 1.914, 15.065], [2.362, 5.761, 15.065], [6.208, 1.914, 15.065], [6.208, 5.761, 15.065], [4.277, 3.837, 15.058], [4.277, 7.683, 15.058], [0.43, 3.837, 15.058], [0.43, 7.683, 15.058], [2.353, 3.838, 16.253], [2.353, 7.684, 16.253], [6.199, 3.838, 16.253], [6.199, 7.684, 16.253], [0.432, 5.761, 17.414], [0.432, 1.914, 17.414], [4.278, 5.761, 17.414], [4.278, 1.914, 17.414], [2.355, 3.836, 18.578], [2.355, 7.682, 18.578], [6.201, 3.836, 18.578], [6.201, 7.682, 18.578], [0.432, 3.838, 19.76], [0.432, 7.684, 19.76], [4.278, 3.838, 19.76], [4.278, 7.684, 19.76], [2.356, 5.759, 19.762], [2.356, 1.913, 19.762], [6.202, 5.759, 19.762], [6.202, 1.913, 19.762], [0.433, 5.761, 20.944], [0.433, 1.915, 20.944], [4.279, 5.761, 20.944], [4.279, 1.915, 20.944], [6.202, 7.684, 22.106], [6.202, 3.837, 22.106], [2.355, 7.684, 22.106], [2.355, 3.837, 22.106], [0.431, 5.755, 23.268], [0.431, 1.909, 23.268], [4.278, 5.755, 23.268], [4.278, 1.909, 23.268]]}, "structure_relaxed_in_r2scan": {"lattice_angstrom": [[7.693, 0.0, 0.0], [0.0, 7.693, 0.0], [2.348, 1.456, 38.298]], "species": ["Ni", "Ni", "Ni", "Ni", "Ni", "Ni", "Ni", "Ni", "Si", "Si", "Si", "Si", "Zr", "Zr", "Zr", "Zr", "Si", "Si", "Si", "Si", "Si", "Si", "Si", "Si", "Si", "Si", "Si", "Si", "Si", "Si", "Si", "Si", "Si", "Si", "Si", "Si", "Si", "Si", "Si", "Si", "Si", "Si", "Si", "Si", "Si", "Si", "Si", "Si", "Si", "Si", "Si", "Si", "Si", "Si", "Si", "Si", "Si", "Si", "Si", "Si", "Si", "Si", "Si", "Si", "Si", "Si", "Si", "Si", "Si", "Si", "Si", "Si", "Si", "Si", "Si", "Si", "Si", "Si", "Si", "Si", "Si", "Si", "Si", "Si", "Zr", "Zr", "Zr", "Zr", "Si", "Si", "Si", "Si", "Ni", "Ni", "Ni", "Ni", "Ni", "Ni", "Ni", "Ni", "Si", "Si", "Si", "Si", "Zr", "Zr", "Zr", "Zr", "Si", "Si", "Si", "Si", "Ni", "Ni", "Ni", "Ni", "Ni", "Ni", "Ni", "Ni", "Si", "Si", "Si", "Si", "Zr", "Zr", "Zr", "Zr", "Si", "Si", "Si", "Si"], "cartesian_positions_angstrom": [[7.693, 0.477, -13.751], [7.693, 4.324, -13.751], [3.846, 0.477, -13.751], [3.846, 4.324, -13.751], [5.772, 6.231, -13.781], [5.772, 2.384, -13.781], [1.926, 2.384, -13.781], [1.926, 6.231, -13.781], [7.695, 2.4, -12.556], [7.695, 6.247, -12.556], [3.849, 6.247, -12.556], [3.849, 2.4, -12.556], [1.922, 4.371, -11.542], [1.922, 0.525, -11.542], [5.769, 4.371, -11.542], [5.769, 0.525, -11.542], [-0.001, 2.366, -10.233], [3.846, 6.212, -10.233], [-0.001, 6.212, -10.233], [3.846, 2.366, -10.233], [5.77, 1.949, -8.879], [1.923, 1.949, -8.879], [5.77, 5.796, -8.879], [1.923, 5.796, -8.879], [1.923, 7.705, -7.48], [5.769, 3.859, -7.48], [5.769, 7.705, -7.48], [1.923, 3.859, -7.48], [3.846, 3.846, -6.117], [3.846, -0.0, -6.117], [-0.0, 3.846, -6.117], [-0.0, -0.0, -6.117], [3.846, 5.77, -4.76], [3.846, 1.923, -4.76], [0.0, 5.77, -4.76], [0.0, 1.923, -4.76], [5.77, 1.923, -3.4], [5.77, 5.77, -3.4], [1.923, 1.923, -3.4], [1.923, 5.77, -3.4], [5.77, 3.846, -2.04], [5.77, 7.693, -2.04], [1.923, 3.846, -2.04], [1.923, 7.693, -2.04], [0.0, 0.0, -0.68], [0.0, 3.846, -0.68], [3.846, 0.0, -0.68], [3.846, 3.846, -0.68], [0.0, 1.923, 0.68], [0.0, 5.77, 0.68], [3.846, 1.923, 0.68], [3.846, 5.77, 0.68], [1.923, 5.77, 2.04], [1.923, 1.923, 2.04], [5.77, 5.77, 2.04], [5.77, 1.923, 2.04], [1.923, 7.693, 3.4], [1.923, 3.846, 3.4], [5.77, 7.693, 3.4], [5.77, 3.846, 3.4], [3.846, 3.846, 4.76], [3.846, 0.0, 4.76], [0.0, 3.846, 4.76], [0.0, 0.0, 4.76], [3.851, 5.769, 6.114], [3.851, 1.922, 6.114], [7.697, 5.769, 6.114], [7.697, 1.922, 6.114], [1.927, 5.766, 7.468], [1.927, 1.919, 7.468], [5.773, 5.766, 7.468], [5.773, 1.919, 7.468], [1.93, 7.688, 8.826], [5.776, 7.688, 8.826], [1.93, 3.842, 8.826], [5.776, 3.842, 8.826], [0.019, 7.686, 10.218], [3.866, 3.839, 10.218], [3.866, 7.686, 10.218], [0.019, 3.839, 10.218], [0.409, 1.915, 11.567], [4.256, 1.915, 11.567], [4.256, 5.762, 11.567], [0.409, 5.762, 11.567], [6.256, 3.837, 12.872], [2.41, 3.837, 12.872], [2.41, 7.684, 12.872], [6.256, 7.684, 12.872], [4.288, 5.762, 13.886], [0.442, 5.762, 13.886], [4.288, 1.916, 13.886], [0.442, 1.916, 13.886], [2.365, 1.913, 15.074], [2.365, 5.76, 15.074], [6.212, 1.913, 15.074], [6.212, 5.76, 15.074], [4.274, 3.839, 15.103], [4.274, 7.685, 15.103], [0.427, 3.839, 15.103], [0.427, 7.685, 15.103], [2.352, 3.836, 16.283], [2.352, 7.682, 16.283], [6.198, 3.836, 16.283], [6.198, 7.682, 16.283], [0.428, 5.761, 17.481], [0.428, 1.914, 17.481], [4.274, 5.761, 17.481], [4.274, 1.914, 17.481], [2.35, 3.838, 18.608], [2.35, 7.685, 18.608], [6.196, 3.838, 18.608], [6.196, 7.685, 18.608], [0.427, 3.837, 19.803], [0.427, 7.684, 19.803], [4.273, 3.837, 19.803], [4.273, 7.684, 19.803], [2.35, 5.761, 19.803], [2.35, 1.914, 19.803], [6.197, 5.761, 19.803], [6.197, 1.914, 19.803], [0.428, 5.76, 21.0], [0.428, 1.914, 21.0], [4.274, 5.76, 21.0], [4.274, 1.914, 21.0], [6.196, 7.686, 22.127], [6.196, 3.84, 22.127], [2.35, 7.686, 22.127], [2.35, 3.84, 22.127], [0.425, 5.764, 23.329], [0.425, 1.918, 23.329], [4.271, 5.764, 23.329], [4.271, 1.918, 23.329]]}}, {"contact_face": "(112)", "contact_strains_percent": [2.6, -1.1], "area_angstrom2": 59.2, "formula": "Ni23Si88Zr12", "electron_barrier_eV": 0.45, "hole_barrier_eV": 0.66, "interface_energy_J_per_m2": 1.12, "k_mesh": [4, 4, 1], "largest_force_eV_per_angstrom": 0.048, "relaxation_settled": true, "thickest_mixed_layer_angstrom": 0.0, "contact_atoms": 59, "contact_atoms_over_3.6_angstrom_from_the_semiconductors": 38, "structure_from_the_learned_potential": {"lattice_angstrom": [[7.693, 0.0, 0.0], [0.0, 7.693, 0.0], [-2.665, 0.875, 35.548]], "species": ["Ni", "Ni", "Ni", "Ni", "Zr", "Zr", "Si", "Si", "Si", "Si", "Ni", "Zr", "Zr", "Ni", "Ni", "Si", "Si", "Si", "Si", "Si", "Si", "Si", "Si", "Si", "Si", "Si", "Si", "Si", "Si", "Si", "Si", "Si", "Si", "Si", "Si", "Si", "Si", "Si", "Si", "Si", "Si", "Si", "Si", "Si", "Si", "Si", "Si", "Si", "Si", "Si", "Si", "Si", "Si", "Si", "Si", "Si", "Si", "Si", "Si", "Si", "Si", "Si", "Si", "Si", "Si", "Si", "Si", "Si", "Si", "Si", "Si", "Si", "Si", "Si", "Si", "Si", "Si", "Si", "Si", "Si", "Si", "Si", "Si", "Ni", "Ni", "Zr", "Zr", "Ni", "Ni", "Si", "Si", "Si", "Si", "Zr", "Zr", "Ni", "Ni", "Ni", "Ni", "Si", "Si", "Si", "Si", "Zr", "Zr", "Ni", "Ni", "Ni", "Ni", "Si", "Si", "Si", "Si", "Zr", "Zr", "Ni", "Ni", "Ni", "Ni", "Si", "Si", "Si", "Si"], "cartesian_positions_angstrom": [[5.788, 3.034, -14.306], [1.937, 6.89, -14.276], [0.024, 1.127, -14.232], [3.9, 4.911, -14.206], [1.001, 3.96, -14.248], [4.86, 0.152, -14.247], [7.446, 6.672, -13.717], [3.711, 2.759, -13.554], [3.207, 6.236, -12.547], [6.88, 2.325, -12.536], [1.032, 5.865, -12.107], [2.002, 1.157, -12.062], [5.872, 5.013, -12.065], [6.943, 0.14, -11.716], [3.078, 4.007, -11.706], [0.742, 3.764, -11.376], [4.626, 0.089, -11.353], [3.866, 2.266, -10.343], [3.8, 5.695, -10.178], [7.623, 1.765, -10.169], [0.023, 6.21, -10.167], [1.972, 1.842, -8.902], [5.79, 5.708, -8.881], [5.707, 2.0, -8.846], [1.908, 5.846, -8.78], [1.9, 3.825, -7.553], [5.736, 7.698, -7.554], [5.793, 3.858, -7.437], [1.96, 0.026, -7.407], [3.824, 3.848, -6.143], [3.882, 0.001, -6.098], [0.025, 3.84, -6.114], [-0.027, 0.008, -6.143], [3.846, 5.77, -4.76], [3.846, 1.923, -4.76], [0.0, 5.77, -4.76], [0.0, 1.923, -4.76], [5.77, 1.923, -3.4], [5.77, 5.77, -3.4], [1.923, 1.923, -3.4], [1.923, 5.77, -3.4], [5.77, 3.846, -2.04], [5.77, 7.693, -2.04], [1.923, 3.846, -2.04], [1.923, 7.693, -2.04], [0.0, 0.0, -0.68], [0.0, 3.846, -0.68], [3.846, 0.0, -0.68], [3.846, 3.846, -0.68], [0.0, 1.923, 0.68], [0.0, 5.77, 0.68], [3.846, 1.923, 0.68], [3.846, 5.77, 0.68], [1.923, 5.77, 2.04], [1.923, 1.923, 2.04], [5.77, 5.77, 2.04], [5.77, 1.923, 2.04], [1.923, 7.693, 3.4], [1.923, 3.846, 3.4], [5.77, 7.693, 3.4], [5.77, 3.846, 3.4], [3.846, 3.846, 4.76], [3.846, 0.0, 4.76], [0.0, 3.846, 4.76], [0.0, 0.0, 4.76], [3.816, 5.771, 6.104], [3.869, 1.919, 6.147], [7.716, 5.766, 6.147], [7.663, 1.925, 6.104], [5.734, 5.756, 7.426], [1.887, 1.91, 7.426], [1.955, 5.779, 7.551], [5.802, 1.933, 7.551], [5.816, 7.622, 8.814], [1.97, 3.775, 8.814], [1.923, 0.071, 8.894], [5.77, 3.918, 8.893], [3.918, 0.15, 10.194], [0.072, 3.997, 10.194], [0.013, 7.27, 10.22], [3.86, 3.423, 10.219], [3.125, 5.829, 11.404], [6.971, 1.982, 11.404], [0.802, 5.62, 11.754], [4.649, 1.773, 11.753], [5.739, 4.622, 12.17], [1.892, 0.775, 12.171], [2.913, 3.74, 12.198], [6.76, 7.586, 12.2], [4.587, 7.266, 12.632], [0.74, 3.42, 12.633], [4.201, 2.949, 13.805], [0.354, 6.794, 13.808], [2.948, 5.656, 14.347], [6.796, 1.81, 14.347], [3.906, 0.821, 14.349], [0.061, 4.666, 14.352], [2.007, 2.759, 14.378], [5.854, 6.604, 14.378], [5.581, 4.428, 14.951], [1.733, 0.583, 14.951], [1.335, 4.032, 16.115], [5.182, 0.188, 16.11], [3.98, 2.818, 16.674], [0.134, 6.666, 16.683], [1.097, 1.863, 16.684], [4.943, 5.71, 16.679], [6.866, 3.778, 16.683], [3.018, 7.627, 16.68], [2.769, 5.462, 17.234], [6.622, 1.61, 17.238], [6.219, 5.053, 18.426], [2.362, 1.202, 18.428], [1.16, 3.848, 18.999], [5.004, -0.0, 18.978], [5.977, 2.882, 18.984], [2.116, 6.732, 18.985], [4.048, 4.803, 18.969], [0.195, 0.961, 19.0], [7.656, 6.47, 19.568], [3.81, 2.632, 19.53], [3.397, 6.08, 20.7], [7.258, 2.263, 20.735]]}, "structure_relaxed_in_r2scan": {"lattice_angstrom": [[7.693, 0.0, 0.0], [0.0, 7.693, 0.0], [-2.662, 0.887, 35.575]], "species": ["Ni", "Ni", "Ni", "Ni", "Zr", "Zr", "Si", "Si", "Si", "Si", "Ni", "Zr", "Zr", "Ni", "Ni", "Si", "Si", "Si", "Si", "Si", "Si", "Si", "Si", "Si", "Si", "Si", "Si", "Si", "Si", "Si", "Si", "Si", "Si", "Si", "Si", "Si", "Si", "Si", "Si", "Si", "Si", "Si", "Si", "Si", "Si", "Si", "Si", "Si", "Si", "Si", "Si", "Si", "Si", "Si", "Si", "Si", "Si", "Si", "Si", "Si", "Si", "Si", "Si", "Si", "Si", "Si", "Si", "Si", "Si", "Si", "Si", "Si", "Si", "Si", "Si", "Si", "Si", "Si", "Si", "Si", "Si", "Si", "Si", "Ni", "Ni", "Zr", "Zr", "Ni", "Ni", "Si", "Si", "Si", "Si", "Zr", "Zr", "Ni", "Ni", "Ni", "Ni", "Si", "Si", "Si", "Si", "Zr", "Zr", "Ni", "Ni", "Ni", "Ni", "Si", "Si", "Si", "Si", "Zr", "Zr", "Ni", "Ni", "Ni", "Ni", "Si", "Si", "Si", "Si"], "cartesian_positions_angstrom": [[5.77, 3.019, -14.31], [1.928, 6.871, -14.289], [0.011, 1.109, -14.255], [3.891, 4.889, -14.225], [1.023, 3.92, -14.255], [4.859, 0.117, -14.244], [7.442, 6.658, -13.735], [3.685, 2.737, -13.59], [3.199, 6.215, -12.56], [6.916, 2.328, -12.555], [1.014, 5.874, -12.112], [2.016, 1.135, -12.08], [5.884, 4.99, -12.092], [6.948, 0.144, -11.728], [3.108, 3.982, -11.718], [0.768, 3.764, -11.409], [4.63, 0.088, -11.39], [3.857, 2.275, -10.344], [3.784, 5.687, -10.208], [7.621, 1.79, -10.19], [0.014, 6.225, -10.179], [1.971, 1.85, -8.891], [5.784, 5.708, -8.886], [5.701, 2.002, -8.853], [1.904, 5.855, -8.792], [1.896, 3.836, -7.553], [5.735, 7.7, -7.557], [5.784, 3.859, -7.438], [1.959, 0.029, -7.409], [3.817, 3.849, -6.142], [3.88, -0.0, -6.098], [0.022, 3.841, -6.115], [-0.028, 0.008, -6.145], [3.846, 5.77, -4.76], [3.846, 1.923, -4.76], [0.0, 5.77, -4.76], [0.0, 1.923, -4.76], [5.77, 1.923, -3.4], [5.77, 5.77, -3.4], [1.923, 1.923, -3.4], [1.923, 5.77, -3.4], [5.77, 3.846, -2.04], [5.77, 7.693, -2.04], [1.923, 3.846, -2.04], [1.923, 7.693, -2.04], [0.0, 0.0, -0.68], [0.0, 3.846, -0.68], [3.846, 0.0, -0.68], [3.846, 3.846, -0.68], [0.0, 1.923, 0.68], [0.0, 5.77, 0.68], [3.846, 1.923, 0.68], [3.846, 5.77, 0.68], [1.923, 5.77, 2.04], [1.923, 1.923, 2.04], [5.77, 5.77, 2.04], [5.77, 1.923, 2.04], [1.923, 7.693, 3.4], [1.923, 3.846, 3.4], [5.77, 7.693, 3.4], [5.77, 3.846, 3.4], [3.846, 3.846, 4.76], [3.846, 0.0, 4.76], [0.0, 3.846, 4.76], [0.0, 0.0, 4.76], [3.816, 5.771, 6.105], [3.871, 1.92, 6.146], [7.719, 5.767, 6.146], [7.662, 1.924, 6.104], [5.738, 5.749, 7.423], [1.891, 1.902, 7.424], [1.955, 5.772, 7.556], [5.801, 1.927, 7.553], [5.824, 7.612, 8.816], [1.978, 3.763, 8.819], [1.927, 0.072, 8.9], [5.775, 3.918, 8.897], [3.937, 0.116, 10.218], [0.09, 3.962, 10.218], [0.018, 7.247, 10.23], [3.87, 3.399, 10.228], [3.108, 5.839, 11.446], [6.954, 1.989, 11.444], [0.771, 5.621, 11.759], [4.62, 1.774, 11.757], [5.731, 4.644, 12.165], [1.887, 0.792, 12.167], [2.921, 3.736, 12.189], [6.768, 7.58, 12.195], [4.587, 7.276, 12.635], [0.74, 3.43, 12.632], [4.199, 2.963, 13.805], [0.353, 6.807, 13.81], [2.938, 5.684, 14.342], [6.786, 1.836, 14.344], [3.919, 0.837, 14.353], [0.074, 4.679, 14.352], [2.011, 2.768, 14.372], [5.857, 6.612, 14.378], [5.6, 4.438, 14.943], [1.751, 0.594, 14.943], [1.341, 4.035, 16.111], [5.186, 0.19, 16.112], [3.985, 2.821, 16.678], [0.141, 6.669, 16.682], [1.094, 1.861, 16.678], [4.942, 5.707, 16.677], [6.876, 3.789, 16.686], [3.024, 7.643, 16.687], [2.772, 5.468, 17.235], [6.627, 1.617, 17.243], [6.216, 5.052, 18.43], [2.354, 1.201, 18.435], [1.15, 3.845, 19.01], [5.0, 0.001, 18.983], [5.961, 2.88, 18.984], [2.11, 6.724, 18.992], [4.051, 4.81, 18.974], [0.192, 0.961, 19.007], [7.653, 6.469, 19.584], [3.8, 2.636, 19.546], [3.384, 6.072, 20.713], [7.238, 2.248, 20.739]]}}], "notes_on_the_results": {"notes": ["the chemical potentials given are in the middle of the range that the two crystals allow; the search could add or remove atoms at those, as if from a reservoir, and the interface energy includes what that gained; had the two crystals been their only source, with pure elements left over, the same cells would give about 1.8 J/m², or less if those elements reacted in turn"]}, "run_times": ["structure search with the learned potential PET-MAD, 4 runs (122 to 169 atoms): 472 to 673 s each on 16 vCPUs (AMD EPYC, Intel Xeon).", "r²SCAN relaxation in our DFT code, 2 runs (123 to 132 atoms): 55 to 60 s each on 16 vCPUs (AMD EPYC).", "r²SCAN single point in our DFT code (132 atoms): 857 s on 16 vCPUs (Intel Xeon).", "r²SCAN single point in our DFT code (123 atoms): 93 s on 16 vCPUs (AMD EPYC)."]}